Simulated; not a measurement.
{"material": "ZrO2 with Ba on 6.25% of the cation sites and Nb on 12.5% of the cation sites, stress-free", "series": ["Fluorite oxides with 2 Ba on cation sites and 4 Nb on cation sites, in a cell of 32 formula units, stress-free: the host changes", "ZrO2 with 2 X on cation sites and 4 Nb on cation sites, in a cell of 32 formula units, stress-free: the element X changes", "ZrO2 with n Ba on cation sites and 2n Nb on cation sites, in a cell of 32 formula units, stress-free: the number n changes"], "method": "Plane-wave PAW DFT in our DFT code, with static nuclei, in a neutral periodic cell of 32 formula units, Zr26Nb4Ba2O64. Structures were searched with the learned potential PET-MAD, which also proposed the steps, and relaxed on r²SCAN+rVV10's forces at the k-point (¼, ¼, ¼). Values in r²SCAN, PBEsol and LDA are each relaxed again in that functional, on its own lattice, and HSE06's are single points on the r²SCAN+rVV10 structures. Energies, gaps and charges are taken on four k-points that include Γ, after a search for lower electronic states, which also tries spin in the main method, and in the others if the gap is narrow. A gap is between the last filled and the first empty level there, a defect's included. The smooth cutoff is centred at 570 eV, or 510 eV in HSE06. The cell's edges are free and its angles held. The polar phase's long axis is a, its polar and spacer layers alternate along b, and its polar axis is c. Space groups are those of the pure oxides. The starting state was tested for a plateau by relaxing its atoms further, towards 0.001 eV/Å, and then its cell if they moved, and any fall of over 0.5 meV per formula unit was kept. The reversed states and any minimum on a route weren't tested so. The cations are in one fixed quasi-random arrangement. Coordinations are Hoppe's effective ones, with their weighted bond lengths. The dopants' and vacancies' sites aren't searched again in the reversed state, so it can differ in energy. Uniform reversal is a climbing elastic band on which the rows of anions along c are held in step, as is the ions' net shift along a and b. The atoms are otherwise free. A barrier is its top over the starting state. That top wasn't tested for a second unstable direction, so a lower way may lie beside it. The polarisation is half the charge that a reversal moves along c, by Berry phases. Those phases, and the images' and the reversed state's energies, are at (¼, ¼, ¼). The steepest slope is the field along c at which the band's own path would run downhill throughout. Nothing is relaxed in a field, so it only estimates the intrinsic coercive field. Real films switch by nuclei and moving walls, at lower fields. The free path holds no atoms, and its barrier depends on the cell's size. It was searched with PET-MAD, on which its way between the saddles rests. The other methods have only the saddle that is highest in the main one.", "known_errors": ["The checks against measurements give mean differences, for r²SCAN+rVV10 unless another method is named. Our marks were set beforehand. A value's is in brackets, and changes between compositions or stresses have to be within 50% of their size, with 80% going the right way.", "The polarisation by the tetragonal route, against spontaneous ones inferred from Y-doped HfO2 films: 12% off on 3 values (mark 20%). This met our marks.", "That polarisation, against √3 times the remanent one of (111) HfO2 films with Ce, Y or Zr: 2.1 times as large on 5 values (mark 20%); the changes are 46% off; 2 of 2 go the right way. This missed our marks. A remanent value counts only the part of a film that is polar and switches.", "The steepest slope of a uniform reversal's energy against its polarisation, on the route where it's least, against the coercive fields along c of (111) HfO2 films with Ce, Y or Zr: 7.7 times as large on 5 values (mark 50%). This missed our marks. Films switch by nuclei and moving walls.", "Barriers have no measured values. Other dopants weren't checked, nor the effects of vacancies or strain.", "VASP's r²SCAN+rVV10 differs by 4% on 22 barriers (of 74 meV per formula unit on average).", "In undoped crystals, on 24 barriers (of 106 meV per formula unit on average), the differences from the RPA are 5% for r²SCAN+rVV10, 7% for r²SCAN, 5% for PBEsol, 9% for LDA and 12% for HSE06.", "The free path is searched twice, the second time harder, and the lower sound one is kept. ", "Our DFT code warns that the Berry phases' mesh is coarse, but 2×2×4 k-points changed 15 polarisations by 0.3% at most.", "Another quasi-random arrangement of the dopants changed 48 uniform barriers by 11% on average, and 37 meV per formula unit at most."], "doubts": ["Some of these results are doubtful; see the notes after them."], "starting_state": {"r²SCAN+rVV10": {"a_b_c_A": [5.306, 5.097, 5.104], "volume_per_cation_site_A3": 34.51, "by_element": {"Nb": {"coordination": 6.3, "bond_A": 2.04, "bader_charge_e": 2.87}, "Zr": {"coordination": 6.6, "bond_A": 2.145, "bader_charge_e": 2.68}, "Ba": {"coordination": 6.8, "bond_A": 2.517, "bader_charge_e": 1.53}, "O": {"coordination": 3.1, "bond_A": 2.129, "bader_charge_e": -1.32}}, "mean_anion_shifts_from_fluorite_A": {"tetragonal_along_a": 0.374, "polar_along_c": 0.302, "antipolar_along_c": 0.303}}, "gap_eV": {"r²SCAN+rVV10": 2.95, "HSE06": 3.98}}, "uniform_reversal": {"by the tetragonal structure": {"motion": "The threefold oxygens go back through their fluorite sites, and the same layers end polar.", "barrier_meV_per_formula_unit": {"r²SCAN+rVV10": 30.0, "r²SCAN": 23.5, "PBEsol": 27.0, "LDA": 30.1, "HSE06": 21.1}, "polarisation_uC_per_cm2": {"r²SCAN+rVV10": 53.3, "r²SCAN": 48.5, "PBEsol": 53.5, "LDA": 56.9}, "steepest_slope_as_a_field_there_and_back_MV_per_cm": {"r²SCAN+rVV10": [10.1, 9.9], "r²SCAN": [7.9, 9.3], "PBEsol": [9.1, 9.8], "LDA": [11.3, 11.4]}, "reversed_state's_energy_meV_per_formula_unit": {"r²SCAN+rVV10": -19.7, "r²SCAN": -22.2, "PBEsol": -18.3, "LDA": -16.3}, "r²SCAN+rVV10": {"band": "It began as a straight one by the undistorted tetragonal structure, since a band by way of the relaxed tetragonal minimum was higher.", "anions'_mean_travel_against_the_cations_A": 0.593, "effective_charge_of_an_anion_over_that_travel_e": -1.93, "images": {"charge_switched_uC_per_cm2": [0.0, 6.8, 13.0, 20.0, 27.3, 39.3, 51.5, 65.7, 75.9, 84.5, 92.2, 99.1, 106.5], "energy_meV_per_formula_unit": [0.0, 6.2, 19.5, 28.0, 30.0, 22.9, 13.8, 16.9, 20.7, 14.2, -1.3, -14.2, -19.7], "largest_force_left_eV_per_A": 0.05}}, "top": {"r²SCAN+rVV10": {"a_b_c_A": [5.308, 5.113, 5.142], "volume_per_cation_site_A3": 34.89, "by_element": {"Nb": {"coordination": 5.7, "bond_A": 2.011, "bader_charge_e": 2.86}, "Zr": {"coordination": 6.2, "bond_A": 2.133, "bader_charge_e": 2.69}, "Ba": {"coordination": 7.3, "bond_A": 2.523, "bader_charge_e": 1.54}, "O": {"coordination": 3.0, "bond_A": 2.118, "bader_charge_e": -1.32}}, "mean_anion_shifts_from_fluorite_A": {"tetragonal_along_a": 0.334, "polar_along_c": 0.144, "antipolar_along_c": 0.124}}, "gap_eV": {"r²SCAN+rVV10": 3.16, "HSE06": 4.21}}}, "with the layers changing roles": {"motion": "The spacer layers turn polar as the polar ones turn into spacers. Halfway is the Pbcn structure, or the tetragonal one where the antipolar shift vanishes.", "barrier_meV_per_formula_unit": {"r²SCAN+rVV10": 35.9, "PBEsol": 32.9, "LDA": 36.5, "HSE06": 26.9}, "polarisation_uC_per_cm2": {"r²SCAN+rVV10": 49.3, "r²SCAN": 46.1, "PBEsol": 49.7, "LDA": 52.6}, "steepest_slope_as_a_field_there_and_back_MV_per_cm": {"r²SCAN+rVV10": [9.6, 7.6], "r²SCAN": [8.0, 7.8], "PBEsol": [9.6, 8.3], "LDA": [11.2, 8.2]}, "reversed_state's_energy_meV_per_formula_unit": {"r²SCAN+rVV10": -6.7, "r²SCAN": -11.9, "PBEsol": -6.8, "LDA": -0.9}, "antipolar_shift_near_halfway_A": {"r²SCAN+rVV10": 0.03, "r²SCAN": 0.02, "PBEsol": 0.02, "LDA": 0.01}, "r²SCAN+rVV10": {"anions'_mean_travel_against_the_cations_A": 0.544, "effective_charge_of_an_anion_over_that_travel_e": -1.95, "images": {"charge_switched_uC_per_cm2": [0.0, 5.9, 11.6, 17.2, 23.0, 29.3, 30.2, 41.7, 54.9, 67.4, 75.7, 81.2, 86.9, 92.5, 95.1, 98.5], "energy_meV_per_formula_unit": [0.0, 4.6, 15.2, 26.4, 33.7, 36.0, 36.0, 28.8, 19.5, 16.6, 17.6, 14.9, 6.9, -1.4, -5.4, -6.7], "largest_force_left_eV_per_A": 0.07}}, "top": {"r²SCAN+rVV10": {"a_b_c_A": [5.314, 5.116, 5.139], "volume_per_cation_site_A3": 34.93, "by_element": {"Nb": {"coordination": 5.7, "bond_A": 2.013, "bader_charge_e": 2.86}, "Zr": {"coordination": 6.1, "bond_A": 2.13, "bader_charge_e": 2.69}, "Ba": {"coordination": 7.4, "bond_A": 2.529, "bader_charge_e": 1.54}, "O": {"coordination": 2.9, "bond_A": 2.116, "bader_charge_e": -1.32}}, "mean_anion_shifts_from_fluorite_A": {"tetragonal_along_a": 0.333, "polar_along_c": 0.134, "antipolar_along_c": 0.126}}, "gap_eV": {"r²SCAN+rVV10": 3.1, "HSE06": 4.14}}}, "across the cation planes": {"motion": "The threefold oxygens go on through a plane of cations, by the Pbcm structure. That moves charge the opposite way to the other two routes.", "barrier_meV_per_formula_unit": {"r²SCAN+rVV10": 75.2, "r²SCAN": 83.1, "PBEsol": 76.2, "LDA": 75.6, "HSE06": 92.6}, "polarisation_uC_per_cm2": {"r²SCAN+rVV10": 63.1, "r²SCAN": 66.2, "PBEsol": 63.8, "LDA": 61.9}, "steepest_slope_as_a_field_there_and_back_MV_per_cm": {"r²SCAN+rVV10": [11.1, 13.5], "r²SCAN": [11.4, 15.0], "PBEsol": [11.8, 14.0], "LDA": [12.8, 14.4]}, "reversed_state's_energy_meV_per_formula_unit": {"r²SCAN+rVV10": 1.0, "r²SCAN": 0.8, "PBEsol": 1.5, "LDA": 1.8}, "r²SCAN+rVV10": {"anions'_mean_travel_against_the_cations_A": 0.662, "effective_charge_of_an_anion_over_that_travel_e": -2.05, "images": {"charge_switched_uC_per_cm2": [0.0, 9.8, 23.5, 40.3, 63.1, 74.0, 88.1, 100.1, 110.7, 120.2, 126.2], "energy_meV_per_formula_unit": [0.0, 10.0, 41.9, 68.3, 75.2, 70.8, 64.5, 56.2, 30.2, 8.5, 1.0], "largest_force_left_eV_per_A": 0.04}}, "top": {"r²SCAN+rVV10": {"a_b_c_A": [5.331, 4.969, 5.157], "volume_per_cation_site_A3": 34.16, "by_element": {"Nb": {"coordination": 5.8, "bond_A": 2.006, "bader_charge_e": 2.84}, "Zr": {"coordination": 6.2, "bond_A": 2.135, "bader_charge_e": 2.67}, "Ba": {"coordination": 7.1, "bond_A": 2.58, "bader_charge_e": 1.54}, "O": {"coordination": 2.9, "bond_A": 2.107, "bader_charge_e": -1.31}}, "mean_anion_shifts_from_fluorite_A": {"tetragonal_along_a": 0.37, "polar_along_c": 0.646, "antipolar_along_c": 0.641}}, "gap_eV": {"r²SCAN+rVV10": 3.26, "HSE06": 4.3}}}}, "easiest_uniform_route": {"r²SCAN+rVV10": "by the tetragonal structure", "r²SCAN": "by the tetragonal structure", "PBEsol": "by the tetragonal structure", "LDA": "by the tetragonal structure", "HSE06": "by the tetragonal structure"}, "lowest_free_path_found": {"search": "PET-MAD relaxed 14 paths, towards 3 reversed states. The one that was kept, by its r²SCAN+rVV10 top, began as the route with the layers changing roles, taken as a moving front. It has 4 high summits in PET-MAD, of which r²SCAN+rVV10 refined 1.", "barrier_meV_per_formula_unit": {"r²SCAN+rVV10": 7.6, "r²SCAN": 4.1, "PBEsol": 5.5, "LDA": 8.8, "HSE06": 0.8}, "r²SCAN+rVV10": {"barrier_eV_per_cell": 0.24, "barrier_over_the_lowest_uniform_one": 0.25, "rows_of_oxygen_at_the_top": {"under a fifth of the way": 15, "on their way": 1, "over four fifths of the way": 0}}, "top": {"r²SCAN+rVV10": {"a_b_c_A": [5.313, 5.098, 5.134], "volume_per_cation_site_A3": 34.76, "by_element": {"Nb": {"coordination": 6.1, "bond_A": 2.034, "bader_charge_e": 2.87}, "Zr": {"coordination": 6.5, "bond_A": 2.142, "bader_charge_e": 2.68}, "Ba": {"coordination": 6.8, "bond_A": 2.497, "bader_charge_e": 1.54}, "O": {"coordination": 3.1, "bond_A": 2.126, "bader_charge_e": -1.32}}, "mean_anion_shifts_from_fluorite_A": {"tetragonal_along_a": 0.366, "polar_along_c": 0.269, "antipolar_along_c": 0.264}}, "gap_eV": {"r²SCAN+rVV10": 2.99, "HSE06": 4.02}}}, "changes": {"from": "ZrO2, stress-free", "the barrier to uniform reversal by the tetragonal structure, in meV per formula unit": {"r²SCAN+rVV10": -12.2, "r²SCAN": -17.3, "PBEsol": -14.5, "LDA": -8.9, "HSE06": -20.0, "methods_agree_on_the_sign": "yes"}, "the barrier to uniform reversal with the layers changing roles, in meV per formula unit": "Not compared, as the two cases' bands pass by different structures halfway.", "the barrier to uniform reversal across the cation planes, in meV per formula unit": {"r²SCAN+rVV10": -53.9, "r²SCAN": -59.3, "PBEsol": -58.6, "LDA": -55.1, "HSE06": -71.2, "methods_agree_on_the_sign": "yes"}, "the barrier on the lowest free path found, in meV per formula unit": {"r²SCAN+rVV10": -34.6, "r²SCAN": -36.7, "PBEsol": -36.1, "LDA": -29.5, "HSE06": -40.1, "methods_agree_on_the_sign": "yes", "note": "The two paths lead to different reversed states, by different routes, which the methods can rank differently. The two paths differ in kind, as only one has its rows in step at its top."}, "the polarisation that reverses by the tetragonal structure, in μC/cm²": {"r²SCAN+rVV10": -0.4, "r²SCAN": -3.2, "PBEsol": -1.0, "LDA": 0.5, "methods_agree_on_the_sign": "no"}, "the polarisation that reverses across the cation planes, in μC/cm²": {"r²SCAN+rVV10": -3.4, "r²SCAN": -1.6, "PBEsol": -2.4, "LDA": -4.2, "methods_agree_on_the_sign": "yes"}}, "r²SCAN+rVV10_structure_at_the_top_by_the_tetragonal_structure": {"cell_A": [[10.616, 0.0, 0.0], [0.0, 10.226, 0.0], [0.0, 0.0, 10.285]], "fractional_positions": {"Nb": "0.0110 0.0046 0.0149; 0.5147 0.5161 0.5154; 0.4863 0.7428 0.7615; 0.7387 0.5083 0.2494", "Zr": "0.0055 0.0015 0.5045; 0.9931 0.2443 0.2608; 0.9840 0.2441 0.7632; 0.0082 0.5036 0.0080; 0.0033 0.4954 0.5103; 0.9873 0.7408 0.2562; 0.9916 0.7407 0.7561; 0.2462 0.0078 0.2619; 0.2395 0.0006 0.7609; 0.2655 0.2429 0.0094; 0.2483 0.2410 0.5233; 0.2336 0.4962 0.7655; 0.2595 0.7437 0.0131; 0.2456 0.7524 0.5119; 0.5113 0.0100 0.0084; 0.5036 0.0011 0.5097; 0.4859 0.2424 0.7532; 0.4956 0.4980 0.0020; 0.4942 0.7553 0.2643; 0.7408 0.9944 0.2626; 0.7414 0.0107 0.7596; 0.7543 0.2504 0.0069; 0.7606 0.2396 0.5034; 0.7408 0.5009 0.7582; 0.7558 0.7519 0.0089; 0.7625 0.7434 0.5072", "Ba": "0.2509 0.5060 0.2695; 0.4996 0.2591 0.2720", "O": "0.1470 0.1382 0.1364; 0.1020 0.1260 0.3847; 0.1348 0.1264 0.6412; 0.0945 0.1227 0.8896; 0.0676 0.3846 0.1514; 0.1442 0.3727 0.4326; 0.0687 0.3946 0.6732; 0.1582 0.3862 0.9145; 0.1203 0.6560 0.1249; 0.0883 0.6427 0.4011; 0.1481 0.6281 0.6387; 0.1005 0.6296 0.8808; 0.0744 0.9063 0.1585; 0.1554 0.8880 0.4051; 0.0834 0.8818 0.6533; 0.1738 0.8937 0.9164; 0.3836 0.0948 0.1277; 0.3449 0.1209 0.3998; 0.3913 0.1011 0.6398; 0.3544 0.1111 0.8814; 0.3542 0.3677 0.1199; 0.4052 0.3825 0.4751; 0.3084 0.3282 0.6956; 0.4188 0.3541 0.9015; 0.4136 0.6364 0.1195; 0.3798 0.6431 0.4155; 0.4072 0.6048 0.6517; 0.3478 0.6161 0.8809; 0.3219 0.8479 0.1684; 0.4027 0.8821 0.3984; 0.3290 0.8447 0.6672; 0.4259 0.8521 0.9023; 0.6593 0.1213 0.1273; 0.6259 0.1065 0.4016; 0.6401 0.1354 0.6415; 0.6024 0.1409 0.8864; 0.6060 0.4278 0.1462; 0.6676 0.3931 0.4103; 0.5756 0.4005 0.6613; 0.6629 0.3966 0.9062; 0.6606 0.6574 0.1540; 0.6039 0.6127 0.3766; 0.6445 0.6333 0.6304; 0.5947 0.6428 0.8804; 0.5807 0.8955 0.1565; 0.6508 0.8619 0.3973; 0.5717 0.8788 0.6653; 0.6745 0.8985 0.9108; 0.9051 0.1111 0.1308; 0.8599 0.1100 0.3841; 0.8904 0.1132 0.6383; 0.8502 0.1193 0.8884; 0.8217 0.3509 0.1715; 0.9088 0.3523 0.4099; 0.8256 0.3558 0.6567; 0.9050 0.3650 0.9053; 0.8853 0.5986 0.1419; 0.8476 0.6109 0.3818; 0.8933 0.6153 0.6354; 0.8490 0.6265 0.8840; 0.8369 0.8542 0.1570; 0.9045 0.8596 0.4049; 0.8276 0.8585 0.6598; 0.9300 0.8698 0.9138"}}, "notes_on_the_results": {"doubts": ["On the free path HSE06 has only a point at the r²SCAN+rVV10 top, and is much lower there. Its own top may lie elsewhere on that path and be higher."]}, "run_times": ["tighter r²SCAN+rVV10 relaxations of the phases in our DFT code, 12 runs (96 atoms): 48 to 72 s each on 8 vCPUs (AMD EPYC 9755, Intel Xeon 6975P-C).", "one route's r²SCAN+rVV10 relaxations and elastic bands in our DFT code, with starts and steps from PET-MAD, 4 runs (96 atoms): 616 to 2,138 s each on 8 vCPUs (AMD EPYC 9755).", "a search for paths with PET-MAD, and its r²SCAN+rVV10 saddles in our DFT code, 2 runs (96 atoms): 911 to 1,618 s each on 16 vCPUs (Intel Xeon 6975P-C).", "r²SCAN+rVV10 single points in our DFT code, with a search for lower electronic states and Bader charges (96 atoms): 1,744 s on 8 vCPUs (AMD EPYC 9755).", "the phases, bands and saddle relaxed again in r²SCAN, in our DFT code, with steps from PET-MAD (96 atoms): 1,857 s on 8 vCPUs (AMD EPYC 9755).", "tighter r²SCAN relaxations of the phases in our DFT code (96 atoms): 298 s on 8 vCPUs (AMD EPYC 9755).", "r²SCAN single points in our DFT code, with a search for lower electronic states (96 atoms): 704 s on 8 vCPUs (AMD EPYC 9755).", "the phases, bands and saddle relaxed again in PBEsol, in our DFT code, with steps from PET-MAD (96 atoms): 1,504 s on 8 vCPUs (AMD EPYC 9755).", "tighter PBEsol relaxations of the phases in our DFT code (96 atoms): 303 s on 8 vCPUs (AMD EPYC 9755).", "PBEsol single points in our DFT code, with a search for lower electronic states (96 atoms): 218 s on 8 vCPUs (AMD EPYC 9755).", "the phases, bands and saddle relaxed again in LDA, in our DFT code, with steps from PET-MAD (96 atoms): 1,775 s on 8 vCPUs (Intel Xeon 6975P-C).", "tighter LDA relaxations of the phases in our DFT code (96 atoms): 157 s on 8 vCPUs (Intel Xeon 6975P-C).", "LDA single points in our DFT code, with a search for lower electronic states (96 atoms): 149 s on 8 vCPUs (AMD EPYC 9755).", "HSE06 single points in our DFT code, with a search for lower electronic states (96 atoms): 64 s on one H100.", "r²SCAN+rVV10 single points in our DFT code, with a search for lower electronic states and Berry phases (96 atoms): 1,854 s on 8 vCPUs (AMD EPYC 9755).", "r²SCAN single points in our DFT code, with a search for lower electronic states and Berry phases (96 atoms): 1,764 s on 8 vCPUs (AMD EPYC 9755).", "PBEsol single points in our DFT code, with a search for lower electronic states and Berry phases (96 atoms): 607 s on 8 vCPUs (AMD EPYC 9755).", "LDA single points in our DFT code, with a search for lower electronic states and Berry phases (96 atoms): 516 s on 8 vCPUs (AMD EPYC 9755).", "r²SCAN+rVV10 single points in our DFT code, with a search for lower electronic states, 2 runs (96 atoms): 144 to 211 s each on 8 vCPUs (AMD EPYC 9755, Intel Xeon 6975P-C)."]}